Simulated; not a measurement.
{"material": "amorphous SiO₂/largely crystalline HfO₂ with an oxide layer of Sc, at 3.6×10¹⁴ cations/cm²", "family": "thinner and thicker dipole layers between amorphous silica and largely crystalline hafnia", "design": {"dopant": "Sc", "codopant": null, "share": 50, "cations": 4}, "added_cations_1e14_per_cm2": {"Sc": 3.63}, "method": "Learned potentials made this structure. NEP89 quenched the two films, and PET-MAD relaxed them, and then, with every mass set to 25 u, melted the middle of the stack at 5000 K, held it at 3200 K for 4.5 ps, cooled it to 1400 K in 9 ps and then to 100 K, and relaxed it. r²SCAN at 500 eV (PAW, Γ point, dipole correction) then relaxed it for up to 12 steps, towards 0.12 eV/Å. Atoms tagged 0 stayed where the potentials put them, and those tagged 2 moved as one body. The undoped stacks' and crystalline oxides' values were calculated beforehand in the DFT code, with the same PAW files. A threshold shift is the vacuum step of a blank, which is the same stack with a layer of HfO₂, less this stack's. The blank's layer has as many cations as this one. What HSE06 adds to the blank is taken from a blank with eight. No cell was tested for whether bonds still join the silica to the hafnia.", "check_against_measurements": "At this dose the method failed its check. With La, Al and Y, mean shifts from the blank were 0.165 V off, where predicting no shift gives 0.166, though the three came out in the measured order. From the stack with no layer, which wasn't the check's zero, they were 0.05 V off. The measured values were interpolated or scaled from other doses, and the other elements and quantities are unchecked at this one. Measured with Sc alone, in other stacks: −0.05 V for a whole film of its oxide, with fixed charge taken out (Adachi et al., ECS Transactions 11(4), 157, 2007).", "limits": "There is no silicon channel, gate metal or fixed charge, and the layer was put at the interface by hand. The potentials have no explicit long-range electrostatics. PET-MAD's energies favour large dipoles more than r²SCAN's do, so it probably exaggerates differences between layers. The slab's free faces can set its gap. The melt's height is fixed by an assumed volume for each oxide, which the added thickness mostly repeats.", "note": "This is one small glass. Its step scatters from glass to glass by 0.6 to 1.2 V, depending on the layer, so only the mean of many is a prediction. A state's shares are as the DFT code divides it among the atoms, and another division would give other shares.", "zero_of_the_shifts": "The blank only adds HfO₂ to HfO₂, which should shift nothing, yet its vacuum step lies 0.21 ± 0.05 V from that of the stack with no layer, for an unknown cause. So the zero of these shifts is unsure by about that much, and those from the blank were mostly more negative than the measured ones. This layer's mean shift is negative from the blank and positive from the stack with no layer, so the calculation doesn't show which way it moves a threshold.", "threshold_shift_of_all_cells_V": {"mean": -0.007, "standard_error": 0.067, "cells": 128, "mean_from_the_stack_with_no_layer": 0.206}, "r2SCAN": {"vacuum_step_hafnia_less_silica_eV": -0.573, "slab_gap_eV": 4.222, "highest_filled_state_shares": {"O": 0.94, "Si": 0.0, "Hf": 0.06, "Sc": 0.0}, "lowest_empty_state_shares": {"O": 0.3, "Si": 0.0, "Hf": 0.21, "Sc": 0.49}, "threshold_shift_V": -0.349, "largest_force_left_eV_per_angstrom": 0.115, "dopants": {"Sc": {"effective_coordination_number": 4.73, "oxygen_bond_angstrom": 2.064, "share_of_its_oxygens_on_Si": 0.21, "share_of_its_oxygens_on_Hf": 0.89}}, "Si_O_Si_bridges": 42, "oxygens_on_one_Si": 12, "O_O_bonds": 0}, "structure_from_the_learned_potentials": {"cell_angstrom": [10.5, 10.5, 28.0], "elements": "O O Si Si Si O O O Si O O Si O O Si O Si O Si Si O O O O O Si O Si O O O O Si O Si Si O O Si O O O O Si O O O O O O Si O O Si O O O O O O Si O Si O Si Si O O O Si Si O O O O O O O Hf O O Hf O Hf O Hf Hf O Hf O Hf Hf O O Hf O O O Hf O O O O O O Hf O O Hf O O Hf O O Hf O Hf O Hf O Hf Hf Hf O Hf O Hf O O O Hf O O O O O O O O O Hf O O Hf Sc O O Sc O Sc O O Sc O", "tags": "1110001110011001101110100001111000000010001001111010111100111110101110002211112111212211122112112221222112211121111121111221221112121211221111121111111111", "positions_angstrom": [[6.039, 10.409, 11.291], [10.152, 0.459, 10.727], [0.64, 6.152, 11.182], [5.177, 0.056, 6.997], [10.236, 8.836, 7.383], [8.065, 0.122, 8.696], [3.023, 3.153, 12.982], [3.896, 0.942, 10.387], [7.683, 2.9, 10.578], [1.141, 4.42, 7.776], [4.697, 5.555, 5.816], [0.482, 2.315, 15.239], [9.26, 2.686, 10.135], [2.021, 5.082, 5.412], [1.091, 3.98, 6.21], [5.825, 6.257, 13.918], [7.287, 9.755, 12.089], [6.965, 6.523, 6.96], [9.149, 10.042, 9.819], [4.573, 4.226, 9.424], [1.061, 6.265, 9.621], [5.476, 10.496, 8.56], [8.098, 6.818, 9.364], [4.266, 1.364, 6.598], [8.49, 2.088, 6.967], [3.159, 6.142, 5.942], [2.283, 10.496, 5.626], [5.497, 0.734, 10.003], [0.865, 7.499, 12.046], [1.529, 2.335, 10.174], [5.034, 4.21, 10.994], [9.384, 10.019, 6.587], [2.674, 8.983, 6.14], [4.204, 9.258, 6.718], [2.622, 1.268, 6.61], [8.585, 3.684, 6.623], [8.774, 4.814, 7.804], [2.877, 6.382, 7.529], [2.847, 1.759, 9.437], [6.706, 0.15, 6.391], [2.934, 7.616, 5.258], [1.292, 8.655, 6.972], [4.477, 1.157, 16.304], [8.154, 0.487, 7.118], [1.854, 2.555, 6.032], [8.305, 9.231, 10.932], [3.246, 5.127, 9.616], [8.01, 0.214, 13.174], [7.497, 4.422, 10.118], [9.471, 7.399, 7.19], [1.456, 3.619, 12.846], [7.084, 4.106, 6.033], [7.147, 6.237, 11.817], [0.065, 2.005, 10.812], [7.54, 2.672, 12.146], [8.522, 6.841, 14.11], [10.009, 3.853, 5.777], [5.543, 4.683, 8.18], [3.205, 3.489, 16.013], [9.595, 5.699, 11.236], [8.118, 5.804, 10.618], [1.426, 4.951, 11.964], [1.076, 7.889, 13.631], [2.164, 1.002, 8.17], [7.171, 6.951, 13.262], [2.068, 5.464, 8.593], [0.37, 2.53, 12.324], [3.859, 2.875, 8.856], [6.487, 2.042, 9.848], [8.352, 6.4, 7.822], [6.032, 5.204, 6.706], [10.206, 9.215, 8.963], [9.211, 3.305, 21.097], [1.705, 10.166, 20.478], [9.566, 1.729, 19.03], [5.558, 3.038, 14.046], [8.629, 5.876, 16.805], [5.103, 9.111, 15.149], [3.148, 8.566, 20.927], [6.974, 0.826, 18.203], [10.13, 5.137, 19.263], [8.479, 1.648, 17.252], [9.79, 8.65, 22.742], [5.766, 3.649, 20.074], [1.736, 1.571, 22.403], [2.917, 1.53, 20.74], [6.976, 4.725, 17.357], [4.766, 5.736, 19.862], [4.773, 4.49, 12.952], [3.965, 3.348, 20.893], [8.522, 1.387, 20.893], [8.092, 7.742, 17.64], [9.702, 0.068, 16.829], [6.646, 4.722, 21.638], [5.815, 10.427, 19.815], [3.645, 6.766, 16.514], [9.602, 7.0, 20.856], [7.048, 7.713, 22.668], [5.773, 6.586, 21.717], [5.259, 3.816, 18.023], [9.716, 10.141, 20.602], [1.34, 3.522, 20.604], [1.817, 8.618, 22.557], [6.659, 2.038, 20.651], [2.613, 8.312, 13.894], [0.462, 6.892, 22.317], [1.559, 6.782, 20.618], [2.141, 2.045, 18.695], [9.653, 5.512, 15.119], [5.443, 9.161, 18.13], [1.728, 4.997, 22.626], [3.842, 2.438, 17.653], [8.686, 4.149, 14.143], [6.779, 8.492, 12.961], [9.024, 10.038, 14.91], [10.259, 7.993, 17.926], [8.556, 5.21, 20.858], [6.311, 6.653, 17.42], [0.707, 3.554, 18.568], [0.83, 6.532, 14.543], [0.977, 6.556, 18.605], [2.859, 5.142, 20.918], [0.348, 3.354, 22.298], [7.579, 4.279, 19.132], [8.218, 8.509, 21.263], [9.732, 1.389, 22.585], [4.672, 7.311, 18.448], [2.815, 7.942, 18.943], [3.44, 5.578, 13.97], [7.215, 10.303, 21.261], [4.214, 7.495, 14.712], [9.752, 5.18, 22.638], [0.016, 2.789, 16.739], [5.232, 8.358, 20.48], [7.299, 6.825, 20.234], [4.572, 1.463, 19.242], [3.778, 6.733, 21.978], [4.144, 10.49, 21.165], [0.766, 5.341, 16.904], [2.329, 4.92, 18.824], [7.665, 2.464, 14.1], [7.404, 0.865, 15.536], [8.22, 9.064, 19.08], [0.524, 10.239, 22.191], [3.625, 2.009, 14.682], [0.871, 3.812, 14.442], [1.764, 1.403, 15.017], [2.378, 5.28, 15.684], [7.627, 3.233, 16.274], [10.174, 9.909, 18.699], [9.63, 1.622, 14.656], [0.009, 9.019, 14.105], [5.981, 10.227, 16.458], [7.821, 8.836, 16.073]]}, "structure_after_r2SCAN": {"cell_angstrom": [10.5, 10.5, 28.0], "elements": "O O Si Si Si O O O Si O O Si O O Si O Si O Si Si O O O O O Si O Si O O O O Si O Si Si O O Si O O O O Si O O O O O O Si O O Si O O O O O O Si O Si O Si Si O O O Si Si O O O O O O O Hf O O Hf O Hf O Hf Hf O Hf O Hf Hf O O Hf O O O Hf O O O O O O Hf O O Hf O O Hf O O Hf O Hf O Hf O Hf Hf Hf O Hf O Hf O O O Hf O O O O O O O O O Hf O O Hf Sc O O Sc O Sc O O Sc O", "tags": "1110001110011001101110100001111000000010001001111010111100111110101110002211112111212211122112112221222112211121111121111221221112121211221111121111111111", "positions_angstrom": [[5.955, 10.415, 11.246], [10.103, 0.453, 10.727], [0.554, 6.166, 11.134], [5.177, 0.056, 6.997], [10.236, 8.836, 7.383], [8.065, 0.122, 8.696], [2.858, 3.146, 12.921], [3.848, 0.994, 10.361], [7.62, 2.89, 10.527], [1.141, 4.42, 7.776], [4.697, 5.555, 5.816], [0.262, 2.322, 15.151], [9.181, 2.649, 10.044], [2.021, 5.082, 5.412], [1.091, 3.98, 6.21], [5.648, 6.235, 13.845], [7.174, 9.714, 12.034], [6.965, 6.523, 6.96], [9.124, 10.018, 9.82], [4.552, 4.238, 9.412], [1.028, 6.27, 9.587], [5.476, 10.496, 8.56], [8.067, 6.821, 9.352], [4.266, 1.364, 6.598], [8.49, 2.088, 6.967], [3.159, 6.142, 5.942], [2.283, 10.496, 5.626], [5.439, 0.758, 9.978], [0.713, 7.532, 11.98], [1.453, 2.352, 10.136], [4.991, 4.171, 10.983], [9.384, 10.019, 6.587], [2.674, 8.983, 6.14], [4.204, 9.258, 6.718], [2.622, 1.268, 6.61], [8.585, 3.684, 6.623], [8.774, 4.814, 7.804], [2.877, 6.382, 7.529], [2.794, 1.806, 9.425], [6.706, 0.15, 6.391], [2.934, 7.616, 5.258], [1.292, 8.655, 6.972], [4.238, 1.165, 16.245], [8.154, 0.487, 7.118], [1.854, 2.555, 6.032], [8.243, 9.218, 10.912], [3.245, 5.169, 9.629], [7.848, 0.155, 13.151], [7.442, 4.411, 10.074], [9.471, 7.399, 7.19], [1.305, 3.65, 12.799], [7.084, 4.106, 6.033], [7.059, 6.212, 11.768], [-0.017, 2.007, 10.758], [7.483, 2.615, 12.083], [8.328, 6.86, 14.081], [10.009, 3.853, 5.777], [5.543, 4.683, 8.18], [2.986, 3.495, 15.888], [9.528, 5.658, 11.196], [8.051, 5.788, 10.593], [1.352, 4.979, 11.918], [0.889, 7.891, 13.578], [2.164, 1.002, 8.17], [6.997, 6.933, 13.204], [2.068, 5.464, 8.593], [0.234, 2.566, 12.257], [3.777, 2.931, 8.813], [6.412, 2.063, 9.786], [8.352, 6.4, 7.822], [6.032, 5.204, 6.706], [10.206, 9.215, 8.963], [8.848, 3.331, 20.996], [1.342, 10.192, 20.377], [9.279, 1.802, 18.957], [5.369, 3.021, 13.966], [8.334, 5.842, 16.725], [4.913, 9.13, 15.03], [2.784, 8.592, 20.826], [6.702, 0.842, 18.164], [9.802, 5.172, 19.153], [8.193, 1.667, 17.205], [9.426, 8.675, 22.64], [5.403, 3.667, 19.97], [1.372, 1.597, 22.302], [2.553, 1.555, 20.639], [6.64, 4.736, 17.242], [4.409, 5.754, 19.773], [4.582, 4.479, 12.911], [3.602, 3.374, 20.792], [8.159, 1.412, 20.791], [7.835, 7.711, 17.566], [9.457, 0.107, 16.785], [6.283, 4.748, 21.536], [5.452, 10.473, 19.733], [3.401, 6.79, 16.434], [9.239, 7.025, 20.755], [6.685, 7.738, 22.567], [5.41, 6.612, 21.615], [4.922, 3.836, 17.91], [9.353, 10.166, 20.5], [0.977, 3.547, 20.502], [1.453, 8.643, 22.456], [6.306, 2.08, 20.599], [2.424, 8.314, 13.85], [0.099, 6.918, 22.216], [1.196, 6.807, 20.517], [1.814, 2.055, 18.602], [9.44, 5.508, 15.084], [5.068, 9.234, 18.047], [1.365, 5.022, 22.525], [3.518, 2.443, 17.552], [8.481, 4.135, 14.122], [6.586, 8.453, 12.849], [8.83, 10.017, 14.883], [9.973, 8.003, 17.82], [8.192, 5.235, 20.757], [6.016, 6.683, 17.338], [0.359, 3.56, 18.492], [0.624, 6.52, 14.452], [0.684, 6.563, 18.492], [2.496, 5.168, 20.816], [-0.016, 3.38, 22.196], [7.22, 4.325, 19.027], [7.855, 8.535, 21.162], [9.368, 1.415, 22.484], [4.38, 7.355, 18.379], [2.494, 7.929, 18.846], [3.252, 5.588, 13.916], [6.852, 10.328, 21.16], [4.025, 7.496, 14.65], [9.389, 5.206, 22.537], [-0.247, 2.807, 16.627], [4.869, 8.383, 20.378], [6.925, 6.865, 20.12], [4.259, 1.539, 19.172], [3.414, 6.758, 21.877], [3.78, 10.516, 21.064], [0.486, 5.365, 16.78], [1.994, 4.92, 18.721], [7.478, 2.446, 14.046], [7.196, 0.86, 15.478], [7.922, 9.06, 18.969], [0.16, 10.265, 22.09], [3.429, 1.971, 14.598], [0.681, 3.82, 14.371], [1.556, 1.415, 14.955], [2.155, 5.294, 15.607], [7.346, 3.227, 16.215], [9.895, 9.903, 18.63], [9.439, 1.601, 14.548], [-0.175, 9.011, 14.073], [5.739, 10.227, 16.384], [7.588, 8.836, 16.02]]}, "run_times": ["melt and quench of 2 cells with the learned potential PET-MAD, 64 runs (154 atoms): 1,883 to 4,346 s each on 4 vCPUs (AMD EPYC, Intel Xeon).", "r²SCAN relaxation, 128 runs (154 atoms): 101 to 874 s each on 16 vCPUs (AMD EPYC, Intel Xeon).", "HSE06 single point, 4 runs (154 atoms): 328 to 434 s each on 16 vCPUs (AMD EPYC)."]}